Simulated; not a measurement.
{"formula": "RbZn4As3", "space_group": "R-3m", "property": "relaxed structure and formation energy", "method": {"name": "r²SCAN", "program": "dft", "known_error": "On compounds other than oxides and halides in our tests, it missed measured formation enthalpies by 0.06 eV per atom and volumes by 1.6% on average. Its competing phases and elements may have used any of our builds. Put on one zero, their energies agreed within 0.13 meV per atom in nine of ten, but about one magnetic run in fifty ended in another state."}, "notes": ["A learned potential took the relaxation's first steps, and DFT finished it. No distortion of lower symmetry was looked for, except any that an order of spins or orbitals brings, so the crystal may be unstable against one.", "The hull is built from a list of measured and predicted phases of these elements, in the same method. Most of those were relaxed by a learned potential and then loosely by DFT, which in a few left the potential's cell as it was.", "A label such as Zn1 counts that element's sites, in the structure's order.", "The formation energy is relative to bcc Rb, hcp Zn and black As (not its usual form)."], "caution": "Some of these results are doubtful; see the notes after them.", "structure": {"cell": {"a": 4.168, "c": 35.956}, "sites": [["Rb", "3a", 0, 0, 0], ["Zn", "6c", 0, 0, 0.196], ["Zn", "6c", 0, 0, 0.4172], ["As", "3b", 0, 0, 0.5], ["As", "6c", 0, 0, 0.2636]], "relaxed_in": "r²SCAN", "before_relaxation": {"source": "a guess, made by putting other elements into another crystal's structure, and relaxing or resizing it with learned potentials", "space_group": "R-3m", "cell": {"a": 4.179, "c": 35.71}, "sites": [["Rb", "3a", 0, 0, 0], ["Zn", "6c", 0, 0, 0.1953], ["Zn", "6c", 0, 0, 0.4181], ["As", "3b", 0, 0, 0.5], ["As", "6c", 0, 0, 0.2633]]}}, "values": {"formation_energy_eV_per_atom": -0.373, "energy_above_hull_meV_per_atom": 20, "cohesive_energy_eV_per_atom": 2.28, "band_gap_eV": 0.29, "gap_is_direct": true, "least_direct_gap_eV": 0.29, "density_g_per_cm3": 5.26, "volume_Å3_per_atom": 22.54, "magnetic_order": "none", "dimensions_of_bonding": 3, "is_polar": false, "nearest_neighbours_Å": {"Zn–As": 2.43, "Rb–As": 3.48}, "neighbours": {"Rb": "6 As at 3.48 Å", "Zn1": "4 As (1 at 2.43 and 3 at 2.63 Å) and 3 Zn at 3.08 Å [ZnAs₄ tetrahedron, angles 105 to 114°]", "Zn2": "4 As (3 at 2.46 and 1 at 2.98 Å) and 3 Zn at 3.08 Å [ZnAs₄ tetrahedron, uneven bonds, angles 102 to 116°]", "As1": "8 Zn (6 at 2.63 and 2 at 2.98 Å)", "As2": "4 Zn (1 at 2.43 and 3 at 2.46 Å) and 3 Rb at 3.48 Å"}, "shortest_distances_of_other_pairs_Å": {"Rb–Zn": 3.86}, "lowest_mixture_of_other_formulas": [{"formula": "Rb2Zn5As4", "space_group": "Cmcm", "share_of_atoms": 0.688, "formation_energy_eV_per_atom": -0.439, "structure_is_from": "the Materials Project"}, {"formula": "Zn3As2", "space_group": "I4_1/acd", "share_of_atoms": 0.312, "formation_energy_eV_per_atom": -0.221, "structure_is_from": "the Materials Project"}], "energy_above_that_mixture_meV_per_atom": -2}, "measured": ["Measured on RbZn4As3 (P4/mmm): band gap 0.58 eV (polycrystal, Arrhenius fit of intrinsic resistivity above 595 K).", "Measured on RbZn4As3 (P4/mmm): volume 22.52 Å³/atom (200 K, diffraction)."], "notes_on_the_results": {"notes": ["With a gap as narrow as this crystal's, r²SCAN can put the wrong valley lowest, as it does in Ge.", "Through its 4 As, Zn1 shares edges with 6 Zn, and corners with 12 Zn (Zn–As–Zn 105 to 180°). Through its 4 As, Zn2 shares edges with 3 Zn, and corners with 10 Zn (Zn–As–Zn 114 to 180°). That count leaves out Rb.", "The crystal lies 20 meV per atom above another structure of this formula, a measured one (COD 4326074) in space group P4/mmm. That structure has a formation energy of −0.394 eV per atom and 22.4 Å³ per atom, and is listed with 8 atoms in its primitive cell. On its own mesh of k-points, that structure's gap is 0.3 eV in r²SCAN (a full calculation, which looks between those k-points, may find it up to 1 eV narrower, or closed).", "The relaxed crystal is itself among the listed phases, one built by analogy with a form of RbCd₄As₃.", "No moments survive from a start with parallel spins.", "The band gap is direct, at Γ.", "In r²SCAN, a gap as narrow as this crystal's is often half the real one, or less."]}, "run_times": {"relaxation_and_ground_state": ["The learned potential PET-MAD, first guess at the structure, which DFT may not use (8 atoms): 12 s on 4 vCPUs (AMD EPYC).", "r²SCAN single point, 5 runs (8 atoms): from 3 s (100 k-points, light settings) to 8 s (338 k-points) on 4 vCPUs (AMD EPYC), summing to 30 s.", "r²SCAN relaxation (8 atoms, 98 k-points, 5 steps): 6 s on 4 vCPUs (AMD EPYC).", "r²SCAN single point with band energies, 2 runs (8 atoms, 128 k-points): 5 s (bands at 3 k-points) and 9 s (bands at 88 k-points) on 4 vCPUs (AMD EPYC).", "Together these used 4.1 vCPU-minutes."]}}